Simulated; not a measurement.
{"formula": "C13H10CrO5", "space_group": "P-1", "property": "spin–orbit splittings at the band edges", "method": {"name": "r²SCAN with spin–orbit coupling", "program": "dft", "known_error": "In our tests on 11 semiconductors with no atom heavier than tellurium, r²SCAN's split-off energies were typically 5% under the measured ones (in Carrier and Wei, arXiv:cond-mat/0403409), while its gaps are usually too narrow, and its spin splittings have had only one test against measurement (Sakano et al., arXiv:1205.3005)."}, "notes": ["The bands, and so the gap, were made self-consistent with spin–orbit coupling, with no atom moved.", "The crystal has an inversion, which with time reversal keeps every level twofold, so no band's spins are split.", "Coordinates of k are in the reciprocal axes of the conventional cell.", "The remaining notes are on the crystal's structure and ground state.", "In a crystal of molecules, the gap in r²SCAN+rVV10 was typically 35 to 45% narrower than by G₀W₀ in our tests."], "structure": {"cell": {"a": 6.779, "b": 8.75, "c": 10.424, "alpha": 98.35, "beta": 102.56, "gamma": 103.2}, "sites": [["Cr", "2i", 0.2133, 0.3854, 0.2408], ["H", "2i", 0.0028, 0.1843, 0.5972], ["H", "2i", 0.0359, 0.262, 0.945], ["H", "2i", 0.0957, 0.9453, 0.6508], ["H", "2i", 0.2086, 0.8498, 0.3151], ["H", "2i", 0.3519, 0.7484, 0.569], ["H", "2i", 0.3723, 0.67, 0.7712], ["H", "2i", 0.4461, 0.9181, 0.0716], ["H", "2i", 0.422, 0.3719, 0.013], ["H", "2i", 0.4251, 0.1549, 0.4809], ["H", "2i", 0.5371, 0.0425, 0.377], ["C", "2i", 0.0025, 0.5249, 0.8052], ["C", "2i", 0.0226, 0.1525, 0.1176], ["C", "2i", 0.0346, 0.0217, 0.3192], ["C", "2i", 0.0849, 0.8902, 0.3486], ["C", "2i", 0.1271, 0.2406, 0.0356], ["C", "2i", 0.1398, 0.1206, 0.2376], ["C", "2i", 0.2026, 0.4217, 0.4158], ["C", "2i", 0.2096, 0.9062, 0.928], ["C", "2i", 0.3443, 0.3018, 0.0741], ["C", "2i", 0.3639, 0.184, 0.2754], ["C", "2i", 0.3958, 0.5843, 0.2672], ["C", "2i", 0.4606, 0.2757, 0.1949], ["C", "2i", 0.5006, 0.1574, 0.399], ["O", "2i", 0.1417, 0.4701, 0.8368], ["O", "2i", 0.1959, 0.4403, 0.5269], ["O", "2i", 0.2903, 0.863, 0.0391], ["O", "2i", 0.3159, 0.9897, 0.869], ["O", "2i", 0.5071, 0.7099, 0.2783]], "relaxed_in": "r²SCAN+rVV10", "starting_structure": "a measured one from the Crystallography Open Database"}, "values": {"r²SCAN_gap_without_the_coupling_eV": 2.37, "r²SCAN_gap_with_the_coupling_eV": 2.37, "valence_top_at": "zone-boundary point k = (0.5, 0, −0.5)", "conduction_bottom_at": "near k = (0.5, −0.04, 0)", "valence_spin_splitting_meV": 0, "valence_spin_splitting_coefficient_α_eV_Å": 0, "conduction_spin_splitting_meV": 0, "conduction_spin_splitting_coefficient_α_eV_Å": 0}, "ground_state": {"method": "r²SCAN+rVV10", "program": "dft", "energy_above_hull_meV_per_atom": 311, "magnetic_order": "none"}, "notes_on_the_results": {"notes": ["Without the coupling, neither edge is a threefold level that lies clear of the other bands, so no split-off energy is given.", "The remaining notes are on the crystal's structure and ground state.", "Its volume ends 9% smaller than in the measured structure from which it began. The calculation leaves out thermal and zero-point expansion."]}, "run_times": {"this_property": ["r²SCAN single point, 2 runs (58 atoms): 12 s (72 k-points) and 14 s (16 k-points) on 16 vCPUs.", "r²SCAN single point with band energies, 3 runs (58 atoms, 16 k-points): from 16 s (bands at 15 k-points) to 56 s (bands at 78 k-points) on 16 vCPUs (Intel Xeon), summing to 1.7 min.", "r²SCAN+SOC single point with band energies (58 atoms, 16 k-points, with a search for the band edges over many further k-points): 55 s on 16 vCPUs (Intel Xeon).", "Together these used 48 vCPU-minutes."]}}